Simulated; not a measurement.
{"formula": "Si3N4", "crystal": "β-Si3N4", "space_group": "P6_3/m", "property": "how much a point defect lowers the lattice thermal conductivity", "of": {"defect": "As on N's site", "site": "6h (0.3303, 0.299, 0.25)", "charge": -2, "unpaired_electrons": 0, "guest's_distance_from_that_site_in_r²SCAN_Å": 0.96, "masses_amu": {"As": 74.9, "N": 14.0}, "1e20_per_cm3_as_percent_of_the_atoms": 0.1}, "series": ["Defects on N's site in β-Si3N4, at a charge of −2, as scatterers of heat", "As on N's site in β-Si3N4, at each charge, as a scatterer of heat", "As on N's site in different crystals, at a charge of −2, as a scatterer of heat"], "method": {"programs": "VASP 6.6.1 for the forces, phono3py 4.13 for three-phonon scattering and the Boltzmann equation, FourPhonon 1.3 for four-phonon scattering, and our own scripts for the sum over the three lowest branches, isotope scattering (by Tamura's formula), relaxations, force constants and T-matrix", "steps": ["The defect's spin and starting structure were taken from a separate search of ours in VASP, among several structures.", "It was relaxed in r²SCAN in supercells of 84 and 210 sites, and from r²SCAN's structure in HSE06 and in PBEsol in 84, each at that method's own lattice constants, in a uniform background charge. Its distances and stretching constants are given for the large supercell in r²SCAN, and for the small one in the other two.", "In each of those, force constants were calculated for the guest and its first neighbours, and for any far-moved or spin-bearing atoms and their neighbours, by moves of ±0.02 Å, with symmetry used for equivalent atoms. In r²SCAN's small supercell that was done for the nearest 21 atoms, out to about the second neighbours, and every method takes the outer ones' part from there. HSE06 and PBEsol take the change from the small supercell to the large one from r²SCAN. Further out, to about 9 Å, the change in the force constants comes from the defect's strain and the pure crystal's third-order constants.", "Each phonon's rate of scattering is the T-matrix's, which holds to all orders for one defect in an endless crystal (after Mingo and others, 2010). It's averaged over the defect's orientations, multiplied by the concentration, and added to the phonon's other rates. A rate that is given for a frequency is a weighted mean over the phonons within about 12% of it, each scaled to it as the fourth power (or within about 20% and as the square, for the pure crystal's). So near a sharp resonance it can be far from the rate at that very frequency. Mass and bonds interfere, so their separate parts don't add up to the whole. A resonance here is a frequency at which one scattering channel's phase shift rises through an odd multiple of π/2, where that channel scatters as strongly as it can. It may be sharp or very broad, and is counted only if the shift goes on by at least 0.1π before it falls back. The shifts are found with the crystal's spectrum smoothed over about 0.2% of its highest frequency, so a resonance that needs a sharper feature of that spectrum, such as a flat band's edge, isn't counted. In 200 tests on coarser grids of frequencies and wavevectors, 96% gave the same result within 3%. In the others the lowest resonance moved by up to 60%, or was found on only one grid.", "The pure crystal was relaxed in each method, at 0 K and with no thermal expansion. HSE06's was relaxed in r²SCAN with the hybrid's change in the forces and stress added, as found in a supercell of 84 atoms.", "Its harmonic force constants come from moving each atom by ±0.02 Å, in r²SCAN in a supercell of 210 atoms. HSE06's and PBEsol's are those, plus the method's own difference from r²SCAN in 84 atoms. Each supercell has one k-point, away from Γ, and a cutoff of 420 eV. The dipoles' long-range part has VASP's Born charges in PBEsol, and the electronic permittivity in r²SCAN from our DFT code. It's multiplied by 1.01 in HSE06 and 0.93 in PBEsol, as fitted to their distant force constants.", "Its third- and fourth-order constants were fitted to the forces in small, randomly shaken supercells, in r²SCAN and in PBEsol. HSE06 has no fit of its own. It takes r²SCAN's, with the third order multiplied by 1.01, the ratio of the two methods' cubic forces in one shaken supercell.", "The conductivity is the lattice's alone, with three-phonon, four-phonon and natural isotope scattering, and is a mean over directions unless one is named. Relaxation times were summed over a mesh of 1,701 wavevectors, except in the three lowest branches, which our own script summed over 6,000 distinct ones that crowd towards Γ. There the three- and four-phonon rates are interpolated, with the three-phonon ones near Γ calculated on meshes two and four times as fine. For longer waves than were calculated, both are taken to fall as the square of the frequency. What the full solution of the Boltzmann equation adds to the relaxation times' result was taken from a mesh of 275 wavevectors, and the tunnelling between branches was added."], "known_error": "This method missed our pass mark against measurements at 300 K. For 11 impurities that give few free carriers, r²SCAN's added thermal resistivity is typically off by a factor of 1.6, either way, where the mark was 1.5. The worst three are off by 2.5 to 3, and the conductivity itself typically by 22%. Of 21 pairs of their samples that differ clearly, 15 are in the right order. A twelfth impurity gave no result. It's much worse for dopants that give free carriers. For five in Si, 3C-SiC and GaN, the measured added resistivity is typically four times r²SCAN's, and can be far more, probably because the carriers' own scattering is left out. So these values aren't those of a crystal with that many free carriers. The change in the force constants is cut off beyond the nearest atoms, in every method alike. Against r²SCAN's own forces for a frozen sound wave, on ten dopants, that put the bonds' part of the scattering off by about 10% in the middle of the acoustic band, and by a typical factor of 1.5 (2.7 at worst) at the lowest frequencies tested, either way. Against published calculations of 12 defects, r²SCAN's added resistivity is within 40% for nine. For three shallow dopants it's about two to four times smaller than theirs, which we haven't explained."}, "results": {"r²SCAN": {"mean_conductivity_at_300_K_without_free_carriers_W_per_m_K": {"pure": 208, "1e17 per cm³": 207, "1e18 per cm³": 198, "1e19 per cm³": 148, "1e20 per cm³": 67.4, "1e21 per cm³": 28.0}, "defects_per_cm3_that_lower_it_by": {"a tenth": 2.3e+18, "half": 3.2e+19}, "with_1e20_defects_per_cm3": {"fall_at_300_K_percent": 68, "added_thermal_resistivity_at_300_K_m_K_per_kW": 10, "conductivity_at_300_K_with_part_of_the_scattering_W_per_m_K": {"the change of mass alone": 103, "the change of the bonds alone": 92.5}, "other_conductivities_W_per_m_K": {"across c, at 300 K": {"pure": 143, "with_defects": 55.3}, "along c, at 300 K": {"pure": 337, "with_defects": 91.5}, "at 200 K": {"pure": 395, "with_defects": 99.4}, "at 400 K": {"pure": 137, "with_defects": 53.5}, "at 600 K": {"pure": 80.8, "with_defects": 39.7}, "with boundaries that limit free paths to 20 nm, at 300 K": {"pure": 25.1, "with_defects": 14.6}, "with boundaries that limit free paths to 100 nm, at 300 K": {"pure": 66.8, "with_defects": 24.3}, "with boundaries that limit free paths to 1000 nm, at 300 K": {"pure": 143, "with_defects": 37.0}}, "below_which_half_of_the_heat_is_carried_by_relaxation_times_at_300_K": {"frequency_THz": {"pure": 5.0}, "free_path_nm": {"pure": 260}}, "mean_scattering_rates_of_phonons_at_300_K_per_ns": {"2 THz": {"by_the_defects": 2.3, "by_their_mass_alone": 0.81, "by_their_bonds_alone": 0.83, "in_the_pure_crystal": 5.8}, "3 THz": {"by_the_defects": 130, "by_their_mass_alone": 11, "by_their_bonds_alone": 7.7, "in_the_pure_crystal": 13}, "4 THz": {"by_the_defects": 98, "by_their_mass_alone": 77, "by_their_bonds_alone": 20, "in_the_pure_crystal": 17}, "6 THz": {"by_the_defects": 210, "by_their_mass_alone": 110, "by_their_bonds_alone": 200, "in_the_pure_crystal": 37}, "8 THz": {"by_the_defects": 210, "by_their_mass_alone": 74, "by_their_bonds_alone": 220, "in_the_pure_crystal": 52}, "12 THz": {"by_the_defects": 220, "by_their_mass_alone": 58, "by_their_bonds_alone": 200, "in_the_pure_crystal": 86}}}, "lowest_resonance": {"frequency_THz": 3.3}, "the_guest's_neighbours": [{"to": "2 Si", "distance_Å": 2.2, "stretching_constant_eV_per_Å2": 14.4}, {"to": "1 Si", "distance_Å": 2.23, "stretching_constant_eV_per_Å2": 12.0}], "N's_neighbours_in_the_pure_crystal": [{"to": "3 Si", "distance_Å": 1.74, "stretching_constant_eV_per_Å2": 15.7}], "principal_stiffnesses_against_moving_that_atom_alone_eV_per_Å2": {"As": [7.4, 21.4, 30.8], "N in the pure crystal": [9.0, 35.3, 41.6]}}, "HSE06": {"mean_conductivity_at_300_K_without_free_carriers_W_per_m_K": {"pure": 207, "1e17 per cm³": 206, "1e18 per cm³": 197, "1e19 per cm³": 148, "1e20 per cm³": 67.1, "1e21 per cm³": 28.0}, "defects_per_cm3_that_lower_it_by": {"a tenth": 2.3e+18, "half": 3.2e+19}, "with_1e20_defects_per_cm3": {"fall_at_300_K_percent": 68, "added_thermal_resistivity_at_300_K_m_K_per_kW": 10, "conductivity_at_300_K_with_part_of_the_scattering_W_per_m_K": {"the change of mass alone": 103, "the change of the bonds alone": 91.3}, "other_conductivities_W_per_m_K": {"across c, at 300 K": {"pure": 143, "with_defects": 55.1}, "along c, at 300 K": {"pure": 336, "with_defects": 91.0}, "at 200 K": {"pure": 391, "with_defects": 98.4}, "at 400 K": {"pure": 137, "with_defects": 53.5}, "at 600 K": {"pure": 81.0, "with_defects": 39.8}, "with boundaries that limit free paths to 20 nm, at 300 K": {"pure": 25.3, "with_defects": 14.8}, "with boundaries that limit free paths to 100 nm, at 300 K": {"pure": 67.2, "with_defects": 24.4}, "with boundaries that limit free paths to 1000 nm, at 300 K": {"pure": 143, "with_defects": 37.1}}, "below_which_half_of_the_heat_is_carried_by_relaxation_times_at_300_K": {"frequency_THz": {"pure": 5.0}, "free_path_nm": {"pure": 260}}, "mean_scattering_rates_of_phonons_at_300_K_per_ns": {"2 THz": {"by_the_defects": 2.3, "by_their_mass_alone": 0.8, "by_their_bonds_alone": 0.83, "in_the_pure_crystal": 6.0}, "3 THz": {"by_the_defects": 110, "by_their_mass_alone": 11, "by_their_bonds_alone": 7.8, "in_the_pure_crystal": 13}, "4 THz": {"by_the_defects": 100, "by_their_mass_alone": 77, "by_their_bonds_alone": 21, "in_the_pure_crystal": 17}, "6 THz": {"by_the_defects": 210, "by_their_mass_alone": 110, "by_their_bonds_alone": 200, "in_the_pure_crystal": 37}, "8 THz": {"by_the_defects": 210, "by_their_mass_alone": 73, "by_their_bonds_alone": 220, "in_the_pure_crystal": 53}, "12 THz": {"by_the_defects": 230, "by_their_mass_alone": 58, "by_their_bonds_alone": 200, "in_the_pure_crystal": 86}}}, "lowest_resonance": {"frequency_THz": 3.4}, "the_guest's_neighbours": [{"to": "2 Si", "distance_Å": 2.21, "stretching_constant_eV_per_Å2": 14.4}, {"to": "1 Si", "distance_Å": 2.22, "stretching_constant_eV_per_Å2": 12.5}], "N's_neighbours_in_the_pure_crystal": [{"to": "3 Si", "distance_Å": 1.73, "stretching_constant_eV_per_Å2": 15.9}], "principal_stiffnesses_against_moving_that_atom_alone_eV_per_Å2": {"As": [7.5, 21.4, 30.7], "N in the pure crystal": [9.1, 35.9, 42.2]}}, "PBEsol": {"mean_conductivity_at_300_K_without_free_carriers_W_per_m_K": {"pure": 165, "1e17 per cm³": 164, "1e18 per cm³": 158, "1e19 per cm³": 121, "1e20 per cm³": 55.7, "1e21 per cm³": 22.9}, "defects_per_cm3_that_lower_it_by": {"a tenth": 2.6e+18, "half": 3.6e+19}, "with_1e20_defects_per_cm3": {"fall_at_300_K_percent": 66, "added_thermal_resistivity_at_300_K_m_K_per_kW": 12, "conductivity_at_300_K_with_part_of_the_scattering_W_per_m_K": {"the change of mass alone": 86.6, "the change of the bonds alone": 73.9}, "other_conductivities_W_per_m_K": {"across c, at 300 K": {"pure": 113, "with_defects": 45.3}, "along c, at 300 K": {"pure": 267, "with_defects": 76.4}, "at 200 K": {"pure": 306, "with_defects": 79.2}, "at 400 K": {"pure": 110, "with_defects": 44.8}, "at 600 K": {"pure": 65.5, "with_defects": 33.4}, "with boundaries that limit free paths to 20 nm, at 300 K": {"pure": 23.3, "with_defects": 13.7}, "with boundaries that limit free paths to 100 nm, at 300 K": {"pure": 59.0, "with_defects": 22.2}, "with boundaries that limit free paths to 1000 nm, at 300 K": {"pure": 118, "with_defects": 33.1}}, "below_which_half_of_the_heat_is_carried_by_relaxation_times_at_300_K": {"frequency_THz": {"pure": 4.9}, "free_path_nm": {"pure": 210}}, "mean_scattering_rates_of_phonons_at_300_K_per_ns": {"2 THz": {"by_the_defects": 3.3, "by_their_mass_alone": 1.1, "by_their_bonds_alone": 1.3, "in_the_pure_crystal": 7.8}, "3 THz": {"by_the_defects": 140, "by_their_mass_alone": 15, "by_their_bonds_alone": 10, "in_the_pure_crystal": 17}, "4 THz": {"by_the_defects": 120, "by_their_mass_alone": 130, "by_their_bonds_alone": 28, "in_the_pure_crystal": 21}, "6 THz": {"by_the_defects": 200, "by_their_mass_alone": 100, "by_their_bonds_alone": 200, "in_the_pure_crystal": 45}, "8 THz": {"by_the_defects": 230, "by_their_mass_alone": 71, "by_their_bonds_alone": 230, "in_the_pure_crystal": 66}, "12 THz": {"by_the_defects": 220, "by_their_mass_alone": 52, "by_their_bonds_alone": 200, "in_the_pure_crystal": 110}}}, "lowest_resonance": {"frequency_THz": 3.2}, "the_guest's_neighbours": [{"to": "2 Si", "distance_Å": 2.23, "stretching_constant_eV_per_Å2": 13.1}, {"to": "1 Si", "distance_Å": 2.24, "stretching_constant_eV_per_Å2": 11.1}], "N's_neighbours_in_the_pure_crystal": [{"to": "3 Si", "distance_Å": 1.74, "stretching_constant_eV_per_Å2": 15.4}], "principal_stiffnesses_against_moving_that_atom_alone_eV_per_Å2": {"As": [7.3, 18.6, 27.0], "N in the pure crystal": [7.8, 33.8, 39.6]}}}, "agreement": "At 300 K, 1e20 of these defects per cm³ lower the mean conductivity by 68% in r²SCAN, 68% in HSE06 and 66% in PBEsol. So the methods agree closely on the added resistivity, whose largest value is 1.19 times the smallest. Beside that of the N that it replaces, the guest's mean stiffness is 31% lower in r²SCAN, 32% lower in HSE06 and 35% lower in PBEsol. In every method the changes of mass and of the bonds scatter about equally. The lowest resonance is at 3.3 THz in r²SCAN, 3.4 THz in HSE06 and 3.2 THz in PBEsol.", "structure": {"host": {"cell_in_Å": {"r²SCAN": {"a": 7.605, "c": 2.906}, "HSE06": {"a": 7.598, "c": 2.902}, "PBEsol": {"a": 7.626, "c": 2.911}}, "sites_in_r²SCAN": [["Si", "6h", 0.1754, 0.406, 0.25], ["N", "2c", 0.3333, 0.6667, 0.25], ["N", "6h", 0.3303, 0.299, 0.25]], "starting_structure": "a measured one from the Crystallography Open Database"}, "the_guest's_place_in_r²SCAN_as_fractions_of_the_cell": [0.189, 0.197, 0.25], "nearby_atoms_in_r²SCAN_in_Å_from_the_guest_with_x_along_a_and_y_in_the_plane_of_a_and_b": [["As", 0.0, 0.0, 0.0], ["Si", 1.52, 0.16, 1.58], ["Si", 1.52, 0.16, -1.58], ["Si", -1.65, 1.49, 0.0], ["N", -1.88, 1.13, 1.76], ["N", -1.88, 1.13, -1.76], ["N", 1.88, -1.56, 1.52], ["N", 1.88, -1.56, -1.52], ["Si", 1.76, -2.43, 0.0], ["N", 0.69, 0.68, -3.02], ["N", 0.69, 0.68, 3.02], ["N", -0.84, 3.12, 0.0], ["Si", -3.09, 0.0, 1.27], ["Si", -3.09, 0.0, -1.27]]}, "notes": {"on all the methods": ["These values are for this defect alone, spread at random, with no clusters or precipitates. The higher concentrations may be far more than the crystal can dissolve.", "A charged defect comes with free carriers or with other defects that balance its charge, and their own scattering is left out, as is any heat that carriers conduct. For a shallow dopant, the free carriers can scatter more than the dopant does.", "The charge's pull on the ions is included only within the supercell. In 16 tests in r²SCAN, carrying it on to 11 Å by Coulomb's law typically raised the added resistivity by about 10% (from −4 to +21%), so it's probably a little low here, unless other charges screen that pull. The rates at the lowest frequencies typically rose by half, and at most nearly threefold, while some others fell. In 56 more tests it moved the lowest resonance by over 10% in about a tenth, and at most by a factor of two.", "In r²SCAN the guest has moved 1.0 Å off the site of the N that it replaces, so it isn't a plain substitution.", "In r²SCAN the defect has less symmetry in the small supercell than in the large one. So where HSE06 and PBEsol split neighbours or stiffnesses that are alike in r²SCAN, that's probably their small supercell's doing.", "Spin–orbit coupling is left out.", "In r²SCAN, the added resistivity at 1e20 per cm³ changes by 1.5% without the finest mesh of wavevectors, by relaxation times, and by 0.94% if the second neighbours' own force constants come from the strain alone.", "Our conductivity of pure β-Si3N4 is about twice the measured one in r²SCAN and HSE06, and 1.5 times in PBEsol. Li and others (1999) found 69 W/(m K) across c and 180 along it, in single grains of a ceramic, and Tatsumi, Togo and Tanaka (arXiv:1612.08480), who quote that, calculated nearly the same. We haven't explained the gap, though fresh force constants in PBEsol gave our own value again within 5%. So our conductivities, and the shares by which defects lower them, may be much too high.", "The pure crystal's own force constants and scattering rates were calculated once beforehand, in 600 core-hours, which the runs below leave out.", "VASP prints its BRMIX warning once in a charged cell's first, rough run, since that starts from neutral atoms' density. That one is harmless."]}, "run_times": ["r²SCAN relaxation in VASP (84 atoms): 405 s on 16 vCPUs (AMD EPYC).", "r²SCAN force constants in VASP, 3 runs (84 atoms): 1,477 to 2,371 s each on 16 vCPUs (AMD EPYC, Intel Xeon).", "the change in the force constants, and the supercell's stability, 4 runs: 2 s each on 4 vCPUs (AMD EPYC, Intel Xeon).", "r²SCAN relaxation in VASP (210 atoms): 968 s on 32 vCPUs (Intel Xeon).", "r²SCAN force constants in VASP, 7 runs (210 atoms): 986 to 1,738 s each on 32 vCPUs (AMD EPYC, Intel Xeon).", "the T-matrix, and the Boltzmann equation in phono3py, 3 runs: 183 to 215 s each on 16 vCPUs (AMD EPYC).", "the scattering's phase shifts, for any resonances, 3 runs: 53 to 69 s each on 16 vCPUs (AMD EPYC, Intel Xeon).", "HSE06 relaxation in VASP (84 atoms): 812 s on 16 vCPUs (Intel Xeon).", "HSE06 force constants in VASP, 6 runs (84 atoms): 1,331 to 2,005 s each on 16 vCPUs (AMD EPYC, Intel Xeon).", "PBEsol relaxation in VASP (84 atoms): 163 s on 16 vCPUs (AMD EPYC).", "PBEsol force constants in VASP (84 atoms): 1,483 s on 16 vCPUs (AMD EPYC)."]}